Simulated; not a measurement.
{"formula": "U2Rh2In", "space_group": "P4/mbm", "property": "electric field gradients and quadrupole couplings", "method": {"name": "r²SCAN", "program": "dft", "known_error": "In our tests on 74 crystals, none a known magnet or with a U, 83 quadrupole couplings lay typically 10% from the measured ones, but small ones can be far off, and in four salts with nearly degenerate d orbitals Fe's Mössbauer splittings were mostly 1.6 to 3 times too large."}, "notes": ["The gradients are for atoms at rest. Vzz is the tensor's principal value of largest size. A coupling is the size of eQVzz/h, for the isotope's tabulated quadrupole moment Q (Stone, IAEA, INDC(NDS)-0833, 2021).", "Spin–orbit coupling is left out, which can move the gradients at and beside U and In. In our tests it moved some heavy elements' by next to nothing, and Bi's in Bi₂Se₃ by over half.", "The remaining notes are on the crystal's structure and ground state.", "A partly filled 5f shell has several states in r²SCAN, and a calculation can end in one that is up to 0.1 eV per atom above the lowest, with another gap and another ranking of the magnetic orders. In our tests, r²SCAN's volumes for metals with moments on uranium ran from 4% too small to 7% too large.", "DFT can miss strong correlation in the 5f bands of uranium, so the real states at the Fermi level may be quite different.", "r²SCAN can give a metal moments that are too large, or that the real one lacks, and can choose the wrong order."], "caution": "Some of these results are doubtful; see the notes after them.", "values": {"sites": {"U": {"Vzz_1e21_V_per_m2": null}, "Rh": {"Vzz_1e21_V_per_m2": -13.0, "asymmetry": 0.52}, "In": {"Vzz_1e21_V_per_m2": 7.69, "asymmetry": 0.0, "Vzz_axis": "along c", "isotope": "115In", "quadrupole_coupling_size_MHz": 143, "highest_NQR_line_MHz": 23.9}}}, "structure": {"cell": {"a": 7.621, "c": 3.627}, "sites": [["U", "4g", 0.1677, 0.6677, 0], ["Rh", "4h", 0.3615, 0.8615, 0.5], ["In", "2b", 0, 0, 0.5]], "relaxed_in": "r²SCAN", "starting_structure": "a calculated one from the Materials Project"}, "ground_state": {"method": "r²SCAN", "program": "dft", "energy_above_hull_meV_per_atom": 23, "magnetic_order": "antiferromagnetic", "kind_of_order_is_decided_in_this_method": false}, "notes_on_the_results": {"notes": ["In 10²¹ V/m², Vzz comes out as +15.7 (asymmetry 0.34) at U. That isn't given as a value, since the f shell may be partly filled, and this calculation can't be relied on for which of its orbitals are filled.", "By Löwdin's projections, In's p orbital along the axis of Vzz holds 0.64 electrons, and the two across it 0.72 each on average. These counts move charge from anions to cations, so they compare only between sites with like neighbours, and to about 0.03 electron. In our tests an imbalance of under 0.2 electron followed the gradient poorly.", "At Rh, a coarser mesh of k-points may change the gradient by up to a quarter, or by 0.04 × 10²¹ V/m² where it is small.", "The gradients are those of the magnetic state, whose order, uneven filling of the orbitals or slight distortion can give a site a gradient or an asymmetry that the structure's symmetry forbids. Where it makes a site's atoms differ, the largest is given. Vzz runs from +6.84 to +7.69 at In. An NQR line leaves out the hyperfine field of that order, which would split it.", "The remaining notes are on the crystal's structure and ground state.", "The ground state's moments on uranium are the spins alone, without the orbital moments that spin–orbit coupling brings. The real moments on uranium, and their order, may be quite different, and in many such metals they vanish.", "The magnetic order is undecided, since the lowest states are too close to rank with confidence."]}, "run_times": {"this_property": ["r²SCAN single point with electric field gradients, 2 runs (20 atoms, spin-polarised): 1.7 min (256 k-points) and 2.4 min (500 k-points) on 16 vCPUs (AMD EPYC).", "r²SCAN single point (20 atoms, 256 k-points, spin-polarised): 1.9 min on 16 vCPUs (AMD EPYC).", "Together these used 95 vCPU-minutes."]}}